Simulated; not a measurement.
{"step": "cyclo[CCH2CH2CHCHCH2CH2CH]* → cyclo[CCH2CHCHCHCH2CH2CH]* + H*", "face": "θ-CuAl₂(101)", "about": "Part of a network of reactions for the thermal atomic layer deposition of CuAl2 on itself. The slab was cut from the crystal at rev-vdW-DF2's lattice (a = 6.044, c = 4.870 Å), and is 6.3 Å thick, with its lowest 42% of atoms held and Al and Cu outermost. In rev-vdW-DF2 its surface energy is 20% above that of the lowest face that was tried, (001), at chemical potentials midway between those of the film's equilibria with its two neighbouring solids. In rev-vdW-DF2's tests of this slab with Cl, CO and an adatom, a finer k-mesh than the energies' moved an energy of adsorption by up to 0.03 eV (2.5%), a wider cell (where the site was the same) by 0.01 eV (1.1%), and more held layers by 0.11 eV (10.4%), where the percentages are of those energies' mean size. By rev-vdW-DF2's static energies this ending would take up more Al even at the film's Al-poor limit, so a lone fragment here binds to a face that would probably be partly covered. The film is taken to be this form of the crystal, though it may grow in another, or be amorphous.", "method": "Plane-wave PAW DFT in our DFT code. rev-vdW-DF2 made the structures and vibrations, from starts that learned potentials proposed, and r²SCAN+rVV10, optB88-vdW and RPBE are single points on those structures. optB88-vdW is close kin to rev-vdW-DF2, so their agreement shows little, and RPBE has no dispersion, so it binds large fragments too weakly. A star marks what is adsorbed. Each fragment is alone in its cell on a clean face, where a film that grows is crowded and rough. Energies are electronic, with no zero-point energy unless they say so. The slab is Al48Cu24, with its lowest 30 atoms held, in a cell of 1.41 nm² by 25 Å, with a dipole correction. Its k-mesh is 2×2 shifted for structures and 3×3 shifted for energies, which are extrapolated from a Gaussian smearing of 0.2 eV. Each energy had a search for lower electronic states. rev-vdW-DF2's also tested for a magnet, and the other methods have spin only where it found one. Wavenumbers are with the slab held still, so by the reduced mass the stretch of a bond to one of its atoms is too low, by up to about half where that atom is much the lighter. Reactants and products are each at their lowest found, and apart, from runs that aren't among those timed here. Atoms count as bonded within 1.22 times the sum of their covalent radii plus 0.1 Å, and hollows of different stacking aren't told apart.", "search": "The learned potential PET-MAD began 18 scans and 40 guesses with the bonds half made, and refined the lowest, which it also tried at 24 other places. Another learned potential climbed from 32 copies of the lowest tops. DFT tried 4 of the lowest paths, and a lower one may exist. Moves between sites and conformers are taken to be faster than the step. One calculator jumped between all these structures, which is the likely cause of any warning on its trajectory's energy.", "known_errors": ["Against 15 barriers of small molecules on Ru, Rh, Ir and NiAl, derived from measurements (three are those of functionals that match molecular beams, one of them RPBE), the mean absolute error was 0.41 eV (46% of the mean size) in rev-vdW-DF2, 0.50 (55%) in r²SCAN+rVV10, 0.35 (39%) in optB88-vdW and 0.16 (18%) in RPBE. On average rev-vdW-DF2 put the 7 from the gas 0.56 eV (77%) too low, the 5 splittings on the surface 0.29 eV (31%) too low and the 3 recombinations 0.28 eV (22%) too high. In rev-vdW-DF2, 29 differences between them of over 0.2 eV (0.87 on average) were 58% off, and 86% had the right sign. So rev-vdW-DF2 missed our pass mark (0.2 eV and 25%, with differences under 50% off and 85% right in sign). RPBE met it. Trends between faces are barely tested. No measured case had a halogen, a precursor or a large ligand, or was on Mo or a silicide.", "A random 162 steps were searched again on PET-MAD alone, about three times as hard and from another seed. In rev-vdW-DF2 its top was over 0.1 eV lower (about 14% of a typical barrier) in 24, and that much higher in 11. Only 10 of the lower ones were converged saddles that lead to the products, and those were at most 0.5 eV lower.", "As a test of the program alone, VASP made r²SCAN+rVV10 single points on the same structures for 1099 steps of smaller fragments without spin. Its barriers differed from our DFT code's by a mean 0.004 eV (0.6% of their mean size), and by at most 0.03."], "outcome": "The top is a saddle that was converged on DFT's forces, with a negative curvature along its mode. DFT relaxations from its two sides gave the structures before and after it. Those could stop at 0.05 eV/Å, so either may be a shelf and no true minimum.", "top_above_the_reactants_eV": {"rev-vdW-DF2": 0.91, "r²SCAN+rVV10": 0.86, "optB88-vdW": 0.97, "RPBE": 1.37, "range": "0.51 eV, 50% of their mean size (0.11 eV without RPBE)"}, "reaction_energy_eV": {"rev-vdW-DF2": 0.05, "r²SCAN+rVV10": -0.17, "optB88-vdW": 0.09, "RPBE": 0.51, "range": "0.68 eV, 332% of their mean size (0.26 eV without RPBE)", "signs": "differ"}, "rates": {"about": "By transition-state theory, at kT/h over the highest in free energy of the top and the two sides, with no tunnelling, diffusion or count of equivalent paths. Where two fragments meet, a constant is per site, and is to be multiplied by both coverages. The adsorbate's atoms vibrate harmonically on a rigid slab, with imaginary modes and those under 50 cm⁻¹ raised to that, which understates the entropy of what is loosely bound.", "°C": [200, 300, 400], "forward": {"rev-vdW-DF2_zero_point_change_to_the_top_eV": -0.19, "rev-vdW-DF2_prefactor_over_the_top_at_300_°C_per_s": "4.8e+11", "log10_rate_constant_per_s": {"rev-vdW-DF2": [3.9, 5.3, 6.3], "r²SCAN+rVV10": [4.5, 5.8, 6.7], "optB88-vdW": [3.3, 4.8, 5.9], "RPBE": [-0.9, 1.3, 2.9], "range": [5.4, 4.5, 3.8], "range_without_RPBE": [1.2, 1.0, 0.8]}}, "backward": {"rev-vdW-DF2_zero_point_change_to_the_top_eV": -0.04, "rev-vdW-DF2_prefactor_over_the_top_at_300_°C_per_s": "6.0e+12", "log10_rate_constant_per_s": {"rev-vdW-DF2": [4.0, 5.5, 6.6], "r²SCAN+rVV10": [2.3, 4.1, 5.5], "optB88-vdW": [3.8, 5.4, 6.5], "RPBE": [4.0, 5.6, 6.7], "range": [1.7, 1.5, 1.2], "range_without_RPBE": [1.7, 1.4, 1.1]}}}, "in_rev-vdW-DF2": {"apart": {"cyclo[CCH2CH2CHCHCH2CH2CH]*": "C to 1 Al and 1 Cu; C to 1 Cu", "cyclo[CCH2CHCHCHCH2CH2CH]*": "C to 1 Al and 1 Cu; C to 1 Cu; C to 1 Al", "H*": "H to 1 Al and 1 Cu"}, "along_the_path": {"before": {"eV_against_the_top_on_the_structures_mesh": -0.8, "parting_C14–H16_Å": 1.11, "bonded": "C to 1 Al and 1 Cu"}, "top": {"eV_against_the_top_on_the_structures_mesh": 0.0, "parting_C14–H16_Å": 1.61, "bonded": "C to 1 Al and 1 Cu; C to 1 Al; H to 1 Al"}, "after": {"eV_against_the_top_on_the_structures_mesh": -0.35, "parting_C14–H16_Å": 2.62, "bonded": "C to 1 Al and 1 Cu; C to 1 Al; H to 2 Al and 1 Cu"}}, "at_the_top": {"bonds_to_the_slab_Å": {"C1–Al(s)": [2.02], "C1–Cu(s)": [2.21], "C10–Al(s)": [2.2], "H16–Al(s)": [1.85]}, "own_bonds_Å": {"C1–C2": 1.37, "C2–C4": 1.5, "C4–C7": 1.53, "C7–C10": 1.53, "C10–C12": 1.43, "C12–C14": 1.4, "C1–C17": 1.52, "C14–C17": 1.52}, "bader_charge_e": -1.5, "bader_charges_e": {"C1": -0.69, "C2": -0.09, "C4": 0.04, "C7": 0.05, "C10": -0.43, "C12": -0.04, "C14": -0.07, "C17": 0.04}, "work_function_eV": {"clean": 4.6, "with_it": 4.07}, "d_band_centre_of_the_bonded_atoms_when_clean_eV": -3.3, "largest_move_of_a_slab_atom_Å": 0.23, "wavenumbers_cm-1": "889i 72 99 103 165 192 209 217 277 313 334 352 454 519 526 660 704 720 784 804 843 858 866 899 922 967 978 988 1030 1046 1052 1135 1174 1181 1200 1278 1292 1297 1310 1326 1365 1405 1415 1424 1441 1493 1511 2889 2901 2919 2932 2936 2965 2967 2982 2995 3013", "structure_Å": "C1 0.00 0.00 1.52; C2 -0.56 -1.21 1.85; H3 -1.44 -1.56 1.30; C4 -0.16 -2.05 3.03; H5 -1.08 -2.49 3.46; H6 0.28 -1.41 3.81; C7 0.81 -3.20 2.74; H8 0.95 -3.76 3.69; H9 0.33 -3.91 2.05; C10 2.21 -2.83 2.24; H11 2.90 -3.67 2.45; C12 2.87 -1.58 2.44; H13 3.97 -1.67 2.47; C14 2.49 -0.24 2.25; H15 3.33 0.45 2.33; H16 2.28 -0.45 0.66; C17 1.16 0.51 2.37; H18 0.85 0.55 3.43; H19 1.39 1.55 2.09; Cu(s) 0.73 -1.06 -0.28; Al(s) -0.76 1.10 0.01; Al(s) 2.25 -3.00 0.05; Al(s) 2.76 0.56 -0.81"}}, "run_times": ["a search for a fragment's poses with the learned potential PET-MAD (91 atoms): 567 s on 16 vCPUs (AMD EPYC).", "a search for a step's saddles with the learned potential PET-MAD (91 atoms): 943 s on 16 vCPUs (AMD EPYC).", "rev-vdW-DF2 search for a saddle and its ends in our DFT code, with the learned potential PET-MAD choosing the steps, 2 runs (91 atoms): 328 to 799 s each on 16 vCPUs (AMD EPYC).", "rev-vdW-DF2 relaxation of a slab in our DFT code (72 atoms): 53 s on 16 vCPUs (Intel Xeon).", "rev-vdW-DF2 single point on a slab in our DFT code, with a search for lower electronic states, 3 runs (72 to 91 atoms): 18 to 360 s each on 16 vCPUs (AMD EPYC, Intel Xeon).", "r²SCAN+rVV10 single point on a slab in our DFT code, with a search for lower electronic states, 2 runs (72 to 91 atoms): 190 to 322 s each on 16 vCPUs (Intel Xeon).", "optB88-vdW single point on a slab in our DFT code, with a search for lower electronic states, 2 runs (72 to 91 atoms): 32 to 102 s each on 16 vCPUs (Intel Xeon).", "RPBE single point on a slab in our DFT code, with a search for lower electronic states, 2 runs (72 to 91 atoms): 27 to 96 s each on 16 vCPUs (AMD EPYC, Intel Xeon).", "searches for saddles and their ends with a learned potential, and not DFT (91 atoms): 22 s on one shared H100.", "rev-vdW-DF2 force constants of an adsorbate by finite differences in our DFT code, 4 runs (91 atoms): 297 to 821 s each on 16 vCPUs (AMD EPYC, Intel Xeon)."]}